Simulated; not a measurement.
{"conductor": "Rh (fcc)", "boundary": "Σ33 (714)[11-2] symmetric tilt boundary", "disorientation_deg": 33.6, "series": ["The resistance of grain boundaries in Rh (fcc): symmetric tilt about [11-2]", "The resistance of the Σ33 (714)[11-2] symmetric tilt boundary in cubic conductors"], "method": "Landauer transmission at zero bias between two semi-infinite perfect crystals, from plane-wave PAW DFT in our DFT code, in r²SCAN, PBEsol and LAK (the meta-GGA of Lebeda, Aschebrock and Kümmel), all on one structure. The junction's potential comes from a slab of 203 atoms, with about 15 Å or more of each crystal, k-points that span 38 Å or more, a Gaussian smearing of 0.1 eV and no search for lower electronic states. Each crystal's potential comes from a bulk run of its own. The plane waves fade out smoothly around 450 eV in r²SCAN, 360 eV in PBEsol and 570 eV in LAK. The conductance per area, G, is averaged over the electrons' energies at 300 K, with the atoms at rest, and is summed over 275 inequivalent k-points in r²SCAN, which the program refined. With G₁ and G₂ the perfect crystals' ballistic conductances, the specific resistance is 1/G − (1/G₁ + 1/G₂)/2, a formula that takes the arriving electrons' directions to be randomised. 1 fΩ m² is 10⁻¹⁵ Ω m². In r²SCAN, PBEsol and LAK we left out the program's second self-consistent run, at 300 K and on refined k-points.", "structure_found_by": "The clean boundary is flat, ordered and at 0 K. 1,808 trials on interatomic potentials, ranked by the learned potential PET-MAD, proposed its forms. r²SCAN relaxed the best in a periodic bicrystal, whose boundaries are about 12 Å apart, and this is the lowest that ended soundly, or the simplest that ties with it. It was then set between two perfect crystals at r²SCAN's lattice, which were held at the offset of that bicrystal's grains, and r²SCAN relaxed the 18 Å between them again, in a slab with about 7 Å or more of each.", "tests": "On 15 ordered grain boundaries in 11 conductors, 25 Å of each crystal in the slab changed the resistance by at most 0.5%. Relaxing a region about 10 Å thicker around each of those boundaries changed its resistance by at most 2%. As a second code, SIESTA with TBtrans repeated 200 of our smaller ordered boundaries in PBEsol, on the same structures and by the same formula. Of those, 95 had a guest, and 183 were drawn at random. It gave no result on 2 more. Our DFT code's whole resistance differed from SIESTA's by a median 1.3%, and by at most 20%.", "lab_check": "This method missed its lab check. As a share of what measured polycrystals show for each boundary crossed, which is itself uncertain by up to twofold, the median resistance of clean coincidence boundaries was about 90% in Al, 20% in Cu and 20% in Ni. Against less certain measurements it was about 50% in Au and 80% in Mo. Aluminium's coherent twin resisted 9 times as much as in its one measurement, in each of two programs. Earlier studies by this method missed too, as real boundaries in bulk metals resisted more than the calculated ones.", "results": {"r²SCAN": {"specific_resistance_fOhm_m2": 0.353, "conductance_per_fOhm_m2": 1.285, "perfect_crystal's_ballistic_conductance_per_fOhm_m2": 2.35, "percent_of_channels_reflected": 45.3, "program's_estimate_of_the_k_sum's_error_in_the_conductance_percent": 0.9}, "PBEsol": {"specific_resistance_fOhm_m2": 0.362, "conductance_per_fOhm_m2": 1.265, "perfect_crystal's_ballistic_conductance_per_fOhm_m2": 2.33, "percent_of_channels_reflected": 45.8, "program's_estimate_of_the_k_sum's_error_in_the_conductance_percent": 0.8}, "LAK": {"specific_resistance_fOhm_m2": 0.343, "conductance_per_fOhm_m2": 1.307, "perfect_crystal's_ballistic_conductance_per_fOhm_m2": 2.37, "percent_of_channels_reflected": 44.8, "program's_estimate_of_the_k_sum's_error_in_the_conductance_percent": 0.9}}, "range_across_methods_as_percent_of_their_mean": 5.4, "resistivity_that_one_such_boundary_across_a_line_every_10_nm_would_add_uOhm_cm": {"r²SCAN": 3.53, "PBEsol": 3.62, "LAK": 3.43}, "copper_calculated_likewise": {"boundary": "Σ33 (714)[11-2] symmetric tilt boundary", "specific_resistance_fOhm_m2": {"r²SCAN": 0.128, "PBEsol": 0.127, "LAK": 0.133}, "this_boundary's_over_that": {"r²SCAN": 2.8, "PBEsol": 2.9, "LAK": 2.6}}, "the_boundary": {"about": "In r²SCAN, for the clean boundary in the periodic bicrystal. A bond joins atoms within 3.24 Å. An atom is disturbed if its neighbours lie, as a root mean square, over a tenth of the shortest bond from their places in either grain.", "lattice_constants_A": [3.801, 3.801, 3.801], "energy_J_m2": 1.587, "excess_volume_A3_per_A2": 0.34, "repeat's_area_A2": 58.7, "the_boundary's_plane_is": "no mirror or glide plane", "disturbed_atoms_per_nm2": 29.0, "net_bonds_missing_per_nm2": 13.6, "shortest_distances_A": {"bicrystal": {"Rh–Rh": 2.34}, "bulk": {"Rh–Rh": 2.69}}}, "its_electrons": {"method": "r²SCAN", "percent_reflected_at_0.15_eV_below_the_Fermi_level_at_it_and_0.15_eV_above": [46, 45, 45], "least_and_most_Bader_charge_e": {"between_the_crystals": {"Rh": [-0.03, 0.03]}, "in_the_lower_crystal": {"Rh": 0.0}}}, "structure": {"repeat_in_the_plane_A": [[4.6548, 0.0, 0.0], [0.0, 12.6052, 0.0]], "lower_crystal": {"fills_the_heights_below_A": 2.817, "vectors_A": [[4.6548, 0.0, 0.0], [0.0, 12.6052, 0.0], [0.7758, -4.5837, 0.2339]], "atoms_A": [["Rh", 0.401, 10.318, 5.975]]}, "atoms_between_A": [["Rh", 4.29, 6.885, 2.926], ["Rh", 0.406, 2.298, 3.152], ["Rh", 1.182, 10.319, 3.407], ["Rh", 1.964, 5.747, 3.646], ["Rh", 2.73, 1.15, 3.87], ["Rh", 3.516, 9.178, 4.111], ["Rh", 4.296, 4.598, 4.318], ["Rh", 0.401, 0.004, 4.578], ["Rh", 1.192, 8.04, 4.821], ["Rh", 1.963, 3.451, 5.029], ["Rh", 2.732, 11.462, 5.264], ["Rh", 3.528, 6.9, 5.497], ["Rh", 4.296, 2.306, 5.702], ["Rh", 0.412, 10.323, 5.998], ["Rh", 1.19, 5.749, 6.204], ["Rh", 1.953, 1.139, 6.424], ["Rh", 2.753, 9.199, 6.7], ["Rh", 3.526, 4.606, 6.873], ["Rh", 4.281, -0.013, 7.147], ["Rh", 0.423, 8.048, 7.408], ["Rh", 1.179, 3.449, 7.596], ["Rh", 1.959, 11.468, 7.871], ["Rh", 2.754, 6.9, 8.05], ["Rh", 3.532, 2.28, 8.216], ["Rh", 4.295, 10.329, 8.628], ["Rh", 0.396, 5.757, 8.799], ["Rh", 1.147, 1.124, 8.995], ["Rh", 1.99, 9.206, 9.28], ["Rh", 2.767, 4.606, 9.372], ["Rh", 3.514, 12.598, 9.77], ["Rh", 4.273, 8.052, 10.034], ["Rh", 0.336, 3.42, 10.212], ["Rh", 1.194, 11.495, 10.465], ["Rh", 1.985, 6.904, 10.529], ["Rh", 2.697, 2.297, 10.605], ["Rh", 3.501, 10.491, 11.479], ["Rh", 4.293, 5.848, 11.694], ["Rh", 1.967, 4.612, 11.767], ["Rh", 1.204, 9.173, 11.773], ["Rh", 0.354, 1.138, 11.776], ["Rh", 2.618, 2.301, 12.933], ["Rh", 1.908, 6.901, 13.001], ["Rh", 1.104, 11.45, 13.035], ["Rh", 0.281, 3.425, 13.298], ["Rh", 4.219, 8.04, 13.486], ["Rh", 3.445, 12.537, 13.705], ["Rh", 2.717, 4.598, 14.163], ["Rh", 1.94, 9.183, 14.26], ["Rh", 1.083, 1.079, 14.497], ["Rh", 0.341, 5.74, 14.73], ["Rh", 4.233, 10.304, 14.908], ["Rh", 3.485, 2.261, 15.296], ["Rh", 2.706, 6.886, 15.476], ["Rh", 1.909, 11.45, 15.64], ["Rh", 1.128, 3.434, 15.919], ["Rh", 0.374, 8.033, 16.117], ["Rh", 4.234, 12.574, 16.362], ["Rh", 3.481, 4.579, 16.652], ["Rh", 2.706, 9.185, 16.831], ["Rh", 1.908, 1.124, 17.085], ["Rh", 1.15, 5.73, 17.321], ["Rh", 0.373, 10.309, 17.53], ["Rh", 4.256, 2.289, 17.811], ["Rh", 3.493, 6.885, 18.019], ["Rh", 2.696, 11.45, 18.253], ["Rh", 1.925, 3.432, 18.491], ["Rh", 1.157, 8.022, 18.702], ["Rh", 0.366, -0.005, 18.939], ["Rh", 4.262, 4.584, 19.203], ["Rh", 3.483, 9.166, 19.414], ["Rh", 2.698, 1.138, 19.648], ["Rh", 1.932, 5.732, 19.873], ["Rh", 1.151, 10.308, 20.11], ["Rh", 0.378, 2.287, 20.368], ["Rh", 4.26, 6.873, 20.594]], "upper_crystal": {"fills_the_heights_above_A": 20.702, "vectors_A": [[-4.6548, 0.0, 0.0], [0.0, -12.6052, 0.0], [-0.7758, 4.5837, 0.2339]], "atoms_A": [["Rh", 4.254, 2.287, 17.778]]}}, "notes_on_the_results": {"doubts": ["An atom moved by 0.2 Å in the last relaxation, so this form differs from the bicrystal's."]}, "run_times": ["r²SCAN relaxation between two leads, in our DFT code (135 atoms): 570 s on 32 vCPUs (AMD EPYC).", "r²SCAN transmission in our DFT code (203 atoms): 5,833 s on 32 vCPUs (Intel Xeon).", "PBEsol transmission in our DFT code (203 atoms): 4,805 s on 32 vCPUs (Intel Xeon).", "LAK transmission in our DFT code (203 atoms): 11,267 s on 32 vCPUs (Intel Xeon)."]}